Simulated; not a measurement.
{"formula": "ZrSiO4", "space_group": "I4_1/a", "property": "pair of antisites", "of": {"defect": "Si and Zr on each other's sites", "ends_as": "another defect, in which an exchanged atom lies far from the site that it was given", "charge": 0}, "method": {"name": "r²SCAN supercell, relaxed in a fixed cell", "program": "dft", "known_error": "It wasn't checked against measurement; in seven tests a larger cell changed it by up to 0.34 eV, and may change it by more where the two atoms aren't neighbours or leave their sites."}, "notes": ["Two nearby atoms of unlike elements, from among Si and Zr, were exchanged in a supercell of 108 atoms that repeats every 10.5 Å, and all atoms were relaxed in the fixed cell.", "Only the neutral defect was calculated, though in a crystal with a gap a charged one may cost less.", "The remaining notes are on the crystal's structure and ground state.", "The measured crystal that matches it was made under high pressure, and may be only metastable at normal pressure.", "A real form can lie above another if it is made at high pressure or temperature. DFT can also misrank two forms, as r²SCAN puts rutile above anatase, and hcp Co above bcc.", "The gap in r²SCAN is typically 20 to 30% too narrow, by our tests."], "caution": "Some of these results are doubtful; see the notes after them.", "values": {"energy_to_exchange_two_nearby_atoms_eV": 4.09}, "structure": {"origin_choice": 2, "cell": {"a": 4.739, "c": 10.534}, "sites": [["Zr", "4a", 0, 0.25, 0.125], ["Si", "4b", 0, 0.25, 0.625], ["O", "16f", 0.1569, 0.0087, 0.2977]], "relaxed_in": "r²SCAN", "starting_structure": "a measured one from the Crystallography Open Database"}, "ground_state": {"method": "r²SCAN", "program": "dft", "energy_above_hull_meV_per_atom": 69, "magnetic_order": "none"}, "notes_on_the_results": {"notes": ["The cheapest pair is Si–Zr (3.35 Å), whose exchange takes 4.09 eV.", "The exchanged Si ends 0.9 Å from the site that it was given, so the energy is that of what the swap turns into, and not of a plain pair of antisites. The distances that shorten by 0.4 Å or more, to under 3.6 Å, are 3 O–Si from 2.15 to 1.67 Å, 1 O–Si from 2.27 to 1.65 Å, 1 O–Zr from 2.73 to 2.30 Å, 1 Si–Zr from 3.54 to 3.07 Å, 1 O–Si from 2.73 to 2.09 Å, 1 Si–Si from 3.35 to 2.84 Å and 8 more, which may include new bonds. Besides, 1 Si and 1 O move by 0.7 to 0.9 Å.", "The crystal's gap in r²SCAN is 4.75 eV, and the swap leaves no level deep in it, and no free electrons or holes. Its empty levels lie down to about 0.2 eV under the conduction band, and its filled levels lie up to about 0.2 eV above the valence band.", "A learned potential (PET-OMat) gave DFT its first guesses. It also pushed the atoms around this pair to look for other minima, and the lowest that it reached in that way led DFT to the form that counts. Also relaxed: Si–Zr (3.35 Å) from its first guess, 0.28 eV higher; Si–Zr (3.54 Å), 0.87 eV higher.", "The remaining notes are on the crystal's structure and ground state.", "The crystal lies 69 meV per atom above another structure of this formula, a measured one (COD 9005518) in space group I4_1/amd."]}, "run_times": {"this_property": ["The learned potential PET-OMat, relaxations of a supercell with an antisite pair (108 atoms, 2 defect positions): 1.9 min on 16 vCPUs (AMD EPYC).", "r²SCAN relaxation in a fixed cell, 4 runs (108 atoms, 2×2×2 k-mesh): from 47 s (5 steps) to 51 s (6 steps) on 16 vCPUs (AMD EPYC), summing to 3.2 min.", "r²SCAN single point, 7 runs (108 atoms): from 52 s (2×2×2 k-mesh, spin-polarised) to 1.8 min (3×3×3 k-mesh) on 16 vCPUs (AMD EPYC), summing to 7.8 min.", "r²SCAN single point, 2 runs (12 atoms): 6 s (72 k-points) and 8 s (243 k-points) on 4 vCPUs (AMD EPYC).", "Together these used 3.5 vCPU-hours.", "Its runs, timed or not, include those on the perfect crystal."]}}